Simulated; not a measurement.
{"film": "amorphous AlN", "guest": "Ag", "charge": "0", "method": "Plane-wave PAW DFT in our DFT code, at Γ, in fixed periodic cells with one added atom of the guest. Many starts were proposed by a learned potential, and r²SCAN found every structure here, with a cutoff of 330 eV, coarse grids and a held total spin. Energies are single points at those structures, with a free spin and the program's search for lower electronic states, in r²SCAN, r²SCAN+rVV10 and PBEsol at 570 eV, and in HSE06 and DD-PBE0 at 510 eV. (The cutoffs are smooth, and the program's warnings quote their upper ends, 10% higher.) Another method may prefer another site, spin or path than r²SCAN's. DD-PBE0 is PBE0 with 1/ε∞ of exact exchange, here 0.23. A full shell with a wide gap was tested for a magnetic state only in r²SCAN. There is no spin–orbit coupling, and no thermal or zero-point term. A cell's highest filled and lowest empty Kohn–Sham levels are given where they lie at the guest, shifted for its images, which can put them outside the gap.", "cells": "The film is modelled by 6 periodic cells, with no surface, which were chosen from 12 for a low energy and a wide gap. First the learned potential PET-MAD-S 1.6 quenched them from the melt at a median rate of about 100 K/ps, with springs to keep hot anions from pairing. r²SCAN, in an earlier build of our DFT code, then aged each by keeping whichever of over 100 local disturbances lowered it, and r²SCAN+rVV10 relaxed it to zero stress. This record uses 3 of them.", "check_against_measurements": "This film and charge haven't been checked. In the method's main check, which it missed, singly charged ions' barriers in SiO₂ and As₂Se₃ were about a quarter too low. Six looser comparisons were from 56% too low to 31% too high, and four disputed or doubtful measurements were missed by factors of 2 to 9.", "known_errors": "Cells' barriers scatter by a median 21% of their mean. A missed chain leaves a barrier too high, and a missed site too low. Searched twice as hard from another seed, 11 barriers under 2.8 eV moved by a mean of 7% (37% at worst). Higher ones are usually too high: 11 moved by a mean of 12% (39% at worst), mostly downwards. The RPA, at r²SCAN's structures, differed from 113 full shells' barriers by a mean of 4%, and VASP's r²SCAN from 14 barriers by 1%. In cells four times as large, 9 barriers at charge +1 moved by a mean of 1.4%, and 3 other saddles weren't found again. Real films have rarer and deeper traps, and other defects, than a few small cells do.", "film_alone": {"atoms_in_a_cell": {"Al": 54, "N": 54}, "density_g_per_cm3": 3.11, "r²SCAN_permittivity_at_Γ_as_a_median_of_three_cells": {"static": 9.71, "optical": 4.26}, "gap_at_Γ_eV": {"r²SCAN": 2.81, "r²SCAN+rVV10": 2.77, "PBEsol": 2.27, "HSE06": 3.54, "DD-PBE0": 4.12}}, "definitions": "A cell's barrier is the highest top on the lowest chain of hops found that takes the guest from its lowest site to a site at least 10 Å away, and counts from the lowest site. The search, in r²SCAN, pulled the guest from the low sites in many directions, ran elastic bands between some of them, converged the saddles that mattered, and relaxed to both sides of each. The other methods were run only at the first site and r²SCAN's one or two highest tops, so they can miss their own highest. It's that atom's own barrier, with no field and no other defect. The charge is the whole cell's, and the barrier has no correction for its images. The film's strain energy is that of its atoms as they stand, with the guest taken away, over the untouched film. Its lasting change compares the last site with the first, each emptied and relaxed. Two of the film's atoms count as bonded up to 0.33 Å over their covalent radii's sum, unless both are Si, Ge, B or P and they share two or more N, O or C neighbours. A bond is listed as broken or made only if their distance also changes by over 0.5 Å, and a metal's contacts with metals, Si or Ge aren't listed.", "this_charge's_mean_energy_over_the_stablest_at_mid-gap_eV": {"r²SCAN": 0.44, "HSE06": 0.73}, "methods_spread_percent_of_r²SCAN's": 3, "methods_agree_on_the_cells'_order": true, "rates": {"about": "log₁₀ of the rate a second of such a move, from each method's mean barrier, with an assumed prefactor of 10¹³ a second, no field, and the film and the charge unchanged. An error of 0.2 eV is 1.5 powers of ten at 400 °C.", "100 °C": {"r²SCAN": -26.0, "r²SCAN+rVV10": -26.2, "PBEsol": -25.4, "HSE06": -25.1, "DD-PBE0": -25.2, "r²SCAN's_slowest_and_fastest_cells": [-33.8, -21.7]}, "400 °C": {"r²SCAN": -8.6, "r²SCAN+rVV10": -8.7, "PBEsol": -8.3, "HSE06": -8.1, "DD-PBE0": -8.2, "r²SCAN's_slowest_and_fastest_cells": [-12.9, -6.2]}}, "by_cell": {"cell 1": {"search": "4 paths that a learned potential proposed, 441 pulls and 20 bands met 139 sites and 45 converged saddles, in 14,904 force calls, of which the last 3,977 gained little or nothing.", "r²SCAN": {"lowest_site": {"film's_bonds_changed": {"broken": {"Al–N": 5}, "made": {"Al–N": 6}}, "neighbours_Å": "N 2.19, N 2.26, Al 2.40, Al 2.55, N 2.64", "guest's_Bader_charge_e": -0.31, "cell's_moment_μB": 1.0, "guest's_Hirshfeld_moment_μB": 0.22, "highest_filled_level": {"over_the_film's_valence_edge_eV": 1.47, "share_on_the_guest": 0.23}, "lowest_empty_level": {"over_the_film's_valence_edge_eV": 2.28, "share_on_the_guest": 0.21}, "film's_strain_energy_eV": 1.6, "atoms_within_3.6_Å_of_the_guest_xyz": "N 1.07 1.82 0.61; N -1.34 -1.74 0.51; Al -1.85 -0.69 -1.37; Al 1.84 -0.15 -1.76; N 1.24 -0.81 2.19; Al 2.20 0.57 1.44; Al -0.09 -2.15 1.83; Al 0.82 2.58 -1.02; N 2.91 0.12 -0.27; Al -2.89 -0.92 1.17; Al 0.16 2.60 1.95; N -1.56 0.35 -2.84; N 1.70 1.63 -2.45; N -3.43 -0.23 -0.52; N -0.56 1.43 3.19"}, "highest_top": {"distance_from_the_lowest_site_Å": 8.7, "film's_bonds_changed_since_then": {"broken": {"Al–N": 6}, "made": {"Al–N": 5}}, "guest's_Bader_charge_e": 0.16, "cell's_moment_μB": 1.0, "film's_strain_energy_eV": 3.04, "atoms_within_3.6_Å_of_the_guest_xyz": "N -0.84 -0.68 1.93; N -1.11 -0.80 -1.76; N -0.21 2.09 0.85; Al -1.26 -1.94 0.47; Al 1.28 1.94 -0.52; N 2.31 0.39 -1.01; Al 1.77 -1.60 -0.96; N 0.36 -2.75 -0.11; Al -0.41 0.64 -2.68; Al -0.76 1.21 2.42; N 0.04 2.21 -1.83; Al -1.45 2.63 -0.67; N 2.84 -1.68 0.64; Al 3.46 0.01 0.51; Al -2.93 -0.71 -1.85; Al 1.61 -2.92 1.24"}, "hops": [{"top_eV": 1.17, "neighbours_at_the_top_Å": "N 2.24, N 2.36, Al 2.45, Al 2.50, N 2.54, Al 2.64, Al 2.64", "next_site_eV": 0.61, "neighbours_there_Å": "N 2.24, N 2.36, Al 2.47, Al 2.47, N 2.50, Al 2.62, Al 2.66", "guest_moves_Å": 2.0, "film's_largest_move_Å": 1.3, "lesser_sites_passed": 1}, {"top_eV": 2.05, "next_site_eV": 1.47, "neighbours_there_Å": "N 2.11, N 2.13, Al 2.33, N 2.45, Al 2.47, Al 2.58, N 2.63", "guest_moves_Å": 4.3, "film's_largest_move_Å": 0.6, "lesser_sites_passed": 1}, {"top_eV": 2.34, "neighbours_at_the_top_Å": "N 2.16, N 2.35, Al 2.40, N 2.42, Al 2.49, N 2.62, Al 2.71", "next_site_eV": 1.37, "neighbours_there_Å": "N 2.07, N 2.27, Al 2.47, Al 2.64, Al 2.67, Al 2.79", "guest_moves_Å": 3.8, "film's_largest_move_Å": 1.1, "lesser_sites_passed": 1}, {"top_eV": 2.47, "neighbours_at_the_top_Å": "N 2.16, N 2.24, N 2.27, Al 2.32, Al 2.42, N 2.44, Al 2.65", "next_site_eV": 0.83, "neighbours_there_Å": "N 2.16, N 2.37, N 2.40, Al 2.56, Al 2.65, Al 2.67", "guest_moves_Å": 4.1, "film's_largest_move_Å": 1.1}, {"top_eV": 2.29, "top_is": "the highest point of a pull or a band, as no saddle converged", "neighbours_at_the_top_Å": "N 2.13, N 2.13, N 2.21, Al 2.37, Al 2.56", "next_site_eV": 1.62, "neighbours_there_Å": "N 2.11, N 2.22, N 2.39, Al 2.60, Al 2.77", "guest_moves_Å": 1.3, "film's_largest_move_Å": 1.4}, {"next_site_eV": 0.7, "guest_moves_Å": 2.9, "film's_largest_move_Å": 1.5}], "film's_bonds_changed_at_the_end": {"broken": {"Al–N": 5}, "made": {"Al–N": 4}}, "lasting_change_in_the_film_eV": -0.83}}, "cell 2": {"search": "7 paths that a learned potential proposed, 693 pulls and 25 bands met 130 sites and 57 converged saddles, in 17,854 force calls, of which the last 3,752 gained little or nothing.", "r²SCAN": {"lowest_site": {"film's_bonds_changed": {"broken": {"Al–N": 7}, "made": {"Al–N": 7}}, "neighbours_Å": "N 2.54, N 2.56, Al 2.66, Al 2.75, Al 2.81, Al 3.01, Al 3.13", "guest's_Bader_charge_e": -0.11, "cell's_moment_μB": 1.0, "guest's_Hirshfeld_moment_μB": 0.28, "highest_filled_level": {"over_the_film's_valence_edge_eV": 1.48, "share_on_the_guest": 0.3}, "film's_strain_energy_eV": 0.33, "atoms_within_3.6_Å_of_the_guest_xyz": "N 0.76 -2.24 0.92; N -0.69 0.76 -2.34; Al 1.68 1.13 1.71; Al -0.83 -2.59 -0.38; Al 0.30 2.25 -1.67; N 2.79 -0.01 0.44; N 1.57 -1.32 -1.98; Al 0.04 -0.96 -2.82; N -0.15 2.02 2.20; Al 2.64 0.06 -1.44; N -2.66 1.04 1.12; N -2.34 -1.99 0.55; Al -1.41 2.64 0.93; Al 0.66 -1.46 2.73; Al -1.56 0.85 2.74; N 2.12 1.93 -1.63; Al -3.30 -0.44 0.10; N -1.25 -2.22 -2.27; Al 2.77 -1.81 0.81; N -1.09 -0.90 3.15; Al -2.43 1.52 -1.99; N -0.74 3.39 -0.69"}, "highest_top": {"distance_from_the_lowest_site_Å": 10.3, "film's_bonds_changed_since_then": {"broken": {"Al–N": 11}, "made": {"Al–N": 11}}, "neighbours_Å": "N 2.10, N 2.35, Al 2.47, N 2.58, Al 2.68", "guest's_Bader_charge_e": 0.1, "cell's_moment_μB": 1.0, "guest's_Hirshfeld_moment_μB": 0.1, "highest_filled_level": {"over_the_film's_valence_edge_eV": 1.87, "share_on_the_guest": 0.11}, "film's_strain_energy_eV": 3.26, "atoms_within_3.6_Å_of_the_guest_xyz": "N -0.88 1.07 1.58; N 0.25 0.08 -2.34; Al 1.53 -1.12 -1.58; N 1.74 -1.89 0.23; Al 1.06 1.68 -1.80; Al -2.49 0.30 1.15; Al 0.03 2.64 0.99; Al 1.59 -1.40 2.06; N 0.24 2.99 -0.87; Al -0.71 -1.46 -2.82; Al 0.58 -3.21 -0.34; Al -0.74 0.24 3.20; N 2.46 0.29 2.25; N -1.11 -3.15 0.41; N -0.08 -1.55 3.04; N -3.46 -0.26 -0.31; N 0.60 -2.68 -2.19; Al -1.51 -2.45 2.11"}, "hops": [{"top_eV": 1.85, "neighbours_at_the_top_Å": "N 2.19, Al 2.27, N 2.49, N 2.51, Al 2.60, Al 2.65, Al 2.88", "next_site_eV": 0.68, "neighbours_there_Å": "N 2.17, N 2.30, Al 2.48, N 2.51, N 2.54", "guest_moves_Å": 2.6, "film's_largest_move_Å": 2.6, "lesser_sites_passed": 2}, {"top_eV": 2.04, "neighbours_at_the_top_Å": "N 2.18, N 2.28, Al 2.46, N 2.51, N 2.58", "next_site_eV": 1.19, "neighbours_there_Å": "N 2.21, N 2.34, N 2.36, Al 2.54, N 2.55, N 2.66", "guest_moves_Å": 0.3, "film's_largest_move_Å": 2.0, "lesser_sites_passed": 3}, {"top_eV": 2.46, "neighbours_at_the_top_Å": "N 2.08, N 2.25, Al 2.56, N 2.63, Al 2.65, N 2.68", "next_site_eV": 1.53, "neighbours_there_Å": "N 2.20, N 2.39, Al 2.44, Al 2.46, Al 2.94", "guest_moves_Å": 4.5, "film's_largest_move_Å": 1.3, "lesser_sites_passed": 6}, {"top_eV": 1.97, "next_site_eV": 1.64, "neighbours_there_Å": "N 2.25, Al 2.35, N 2.35, N 2.51, N 2.55, Al 2.56, Al 2.60, Al 2.67, Al 2.82", "guest_moves_Å": 2.2, "film's_largest_move_Å": 0.7}, {"top_eV": 2.25, "neighbours_at_the_top_Å": "N 2.25, N 2.36, Al 2.36, Al 2.40, Al 2.56, N 2.58, N 2.65, Al 2.67", "next_site_eV": 0.29, "neighbours_there_Å": "N 2.47, N 2.47, Al 2.53, Al 2.64, Al 2.65, Al 2.69, Al 2.96", "guest_moves_Å": 4.1, "film's_largest_move_Å": 0.7}, {"top_eV": 2.65, "neighbours_at_the_top_Å": "N 2.10, N 2.35, Al 2.47, N 2.58, Al 2.68", "next_site_eV": 2.35, "neighbours_there_Å": "N 2.15, N 2.31, Al 2.50, N 2.51, N 2.56", "guest_moves_Å": 3.8, "film's_largest_move_Å": 1.9, "lesser_sites_passed": 4}], "film's_bonds_changed_at_the_end": {"broken": {"Al–N": 11}, "made": {"Al–N": 11}}, "lasting_change_in_the_film_eV": 2.04}}, "cell 3": {"search": "7 paths that a learned potential proposed, 273 pulls and 12 bands met 107 sites and 35 converged saddles, in 10,845 force calls, of which the last 4,928 gained little or nothing.", "r²SCAN": {"lowest_site": {"film's_bonds_changed": {"broken": {"Al–N": 1}}, "neighbours_Å": "N 2.07, N 2.10, Al 2.66, Al 3.02, Al 3.04", "guest's_Bader_charge_e": 0.17, "cell's_moment_μB": 1.0, "guest's_Hirshfeld_moment_μB": 0.03, "film's_strain_energy_eV": 1.44}, "highest_top": {"distance_from_the_lowest_site_Å": 7.8, "film's_bonds_changed_since_then": {"broken": {"Al–N": 2}, "made": {"Al–N": 1}}, "neighbours_Å": "N 2.15, N 2.21, N 2.21, Al 2.35, Al 2.43, Al 2.50, Al 2.52, N 2.65", "guest's_Bader_charge_e": -0.06, "cell's_moment_μB": 1.0, "guest's_Hirshfeld_moment_μB": 0.01, "film's_strain_energy_eV": 3.33, "atoms_within_3.6_Å_of_the_guest_xyz": "N -0.92 0.88 1.73; N -0.72 -1.88 -0.91; N 2.19 0.22 -0.27; Al 1.70 0.48 1.54; Al -0.74 -0.47 -2.26; Al -2.30 0.83 0.49; Al 0.01 -1.94 1.60; N -2.01 0.94 -1.44; Al 1.79 1.46 -1.60; N 0.46 0.88 -2.85; Al 0.82 -2.92 -1.05; N 1.73 -1.26 2.42; N 1.14 3.04 -0.84; N -1.58 -1.83 2.43; Al -1.58 -0.12 3.11; N -3.43 -0.61 0.39; Al 3.22 -1.27 -0.67; Al -1.25 2.66 1.98"}, "hops": [{"top_eV": 2.7, "neighbours_at_the_top_Å": "N 2.09, Al 2.35, N 2.36, N 2.58, N 2.66, Al 2.75", "next_site_eV": 2.04, "neighbours_there_Å": "N 2.19, N 2.32, Al 2.40, Al 2.46, N 2.51, N 2.64, Al 2.85, Al 2.90", "guest_moves_Å": 4.5, "film's_largest_move_Å": 1.4, "lesser_sites_passed": 1}, {"top_eV": 3.42, "neighbours_at_the_top_Å": "N 2.13, Al 2.34, Al 2.40, Al 2.46, N 2.53, Al 2.59, N 2.68, N 2.69, Al 2.92", "next_site_eV": 1.34, "neighbours_there_Å": "N 2.18, N 2.34, N 2.46, N 2.50, Al 2.72, Al 2.82", "guest_moves_Å": 5.1, "film's_largest_move_Å": 2.3, "lesser_sites_passed": 6}, {"top_eV": 2.29, "next_site_eV": 1.46, "neighbours_there_Å": "N 2.23, N 2.30, Al 2.40, Al 2.43, Al 2.52, N 2.62, Al 2.66, N 2.69, Al 2.78", "guest_moves_Å": 2.2, "film's_largest_move_Å": 2.2, "lesser_sites_passed": 6}, {"top_eV": 3.27, "neighbours_at_the_top_Å": "N 2.11, Al 2.22, Al 2.31, N 2.40, Al 2.51, N 2.60", "next_site_eV": 1.74, "neighbours_there_Å": "N 2.09, N 2.20, Al 2.50, Al 2.53, Al 2.98", "guest_moves_Å": 3.5, "film's_largest_move_Å": 1.5, "lesser_sites_passed": 2}, {"top_eV": 3.37, "neighbours_at_the_top_Å": "N 2.24, N 2.25, N 2.29, Al 2.43, N 2.54, Al 2.56", "next_site_eV": 2.6, "guest_moves_Å": 3.1, "film's_largest_move_Å": 1.2, "lesser_sites_passed": 2}, {"neighbours_at_the_top_Å": "N 2.15, N 2.21, N 2.21, Al 2.35, Al 2.43, Al 2.50, Al 2.52, N 2.65", "next_site_eV": 2.1, "guest_moves_Å": 4.7, "film's_largest_move_Å": 1.3, "lesser_sites_passed": 3}], "film's_bonds_changed_at_the_end": {"broken": {"Al–N": 1}, "made": {"Al–N": 2}}, "lasting_change_in_the_film_eV": 0.0}}}, "doubts": ["Some of these results are doubtful; see the notes after them."], "notes_on_the_results": {"doubts": ["At the highest top in cell 1, in r²SCAN, r²SCAN+rVV10, PBEsol and HSE06, an electron lies in the film, away from the guest.", "At the highest top in cell 1, in DD-PBE0, much of the spin lies in the film, away from the guest.", "In cell 2 the guest leaves the film damaged, so a lower way probably exists, which may be a collective one.", "At the lowest site in cell 3, in r²SCAN, r²SCAN+rVV10, PBEsol, HSE06 and DD-PBE0, an electron lies in the film, away from the guest.", "At the highest top in cell 3, in r²SCAN, r²SCAN+rVV10, PBEsol, HSE06 and DD-PBE0, an electron lies in the film, away from the guest."]}, "run_times": ["further relaxations at one charge, in r²SCAN at the searches' cutoff, in our DFT code, 3 runs (109 atoms): 54 to 89 s each on one H100.", "a stretch of the search for hops, in r²SCAN at the searches' cutoff, in our DFT code, 6 runs (109 atoms): 410 to 2,086 s each on one H100.", "searches for saddles and their ends with a learned potential, and not DFT, 6 runs (109 atoms): 397 to 491 s each on one shared H100.", "saddles from proposed paths, in r²SCAN at the searches' cutoff, in our DFT code, 3 runs (109 atoms): 91 to 173 s each on one H100.", "bands that could complete a lower chain, in r²SCAN at the searches' cutoff, in our DFT code, 2 runs (109 atoms): 45 to 54 s each on one H100.", "single points in r²SCAN, with the search for lower states, in our DFT code, 12 runs (108 to 109 atoms): 32 to 744 s each on 8 vCPUs (AMD EPYC 9755).", "single points in r²SCAN, then r²SCAN+rVV10, then PBEsol, with the search for lower states, in our DFT code, 9 runs (109 atoms): 125 to 355 s each on 8 vCPUs (AMD EPYC 9755).", "single points in HSE06, then DD-PBE0, with the search for lower states, in our DFT code, 9 runs (109 atoms): 20 to 39 s each on one H100.", "relaxations of the film with the guest taken out, in r²SCAN at the searches' cutoff, in our DFT code, 3 runs (108 atoms): 147 to 176 s each on 4 vCPUs (AMD EPYC 9755)."]}